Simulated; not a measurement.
{"formula": "ThRu4P12", "space_group": "Im-3", "property": "band gap", "method": {"name": "HSE06, without phonons or spin–orbit coupling, but for the values that name the coupling", "program": "dft"}, "notes": ["The change that spin–orbit coupling makes to the gap is from HSE06 made self-consistent with it."], "structure": {"cell": {"a": 8.074}, "sites": [["Th", "2a", 0, 0, 0], ["Ru", "8c", 0.25, 0.25, 0.25], ["P", "24g", 0, 0.144, 0.3557]], "relaxed_in": "r²SCAN", "starting_structure": "a calculated one from the Materials Project"}, "values": {"band_gap_eV": 0.38, "gap_type": "indirect", "valence_top_at": "Γ", "conduction_bottom_at": "N", "least_direct_gap_eV": 0.8, "least_direct_gap_at": "Γ", "band_gap_with_spin_orbit_eV": 0.37, "least_direct_gap_with_spin_orbit_eV": 0.79}, "ground_state": {"method": "r²SCAN", "program": "dft", "energy_above_hull_meV_per_atom": 0, "band_gap_eV": 0.22, "band_gap_with_spin_orbit_eV": 0.2, "magnetic_order": "none"}, "notes_on_the_results": {"on_the_method": {"known_error": "In our tests on 13 compounds of Ru, Rh or Os without moments, to which it gave under 2.3 eV, HSE06's gap was always wider than the measured one, by 0.35 eV on average."}}, "run_times": {"this_property": ["HSE06 single point (17 atoms, 4×4×4 k-mesh): 21 s on 16 vCPUs (AMD EPYC).", "HSE06 single point with band energies, 2 runs (17 atoms): 20 s (3×3×3 k-mesh, bands at 1 k-point) and 50 s (4×4×4 k-mesh, bands at 2 k-points) on 16 vCPUs (AMD EPYC).", "HSE06+SOC single point with band energies (17 atoms, 3×3×3 k-mesh, bands at 1 k-point): 2.6 min on 32 vCPUs (AMD EPYC).", "Together these used 1.8 vCPU-hours."]}}